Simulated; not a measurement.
{"formula": "Ba2NH", "space_group": "R-3m", "property": "point defect", "of": {"defect": "Si on N's site"}, "method": {"name": "r²SCAN supercell at one k-point, searched from several starting structures in PBEsol, relaxed in VASP, given its energies by single points in our DFT code, corrected for its size, and set against HSE06's band edges", "program": "VASP 6.6.1 for the supercells' structures, with our DFT code for their energies, our DFT code for the band edges and the permittivity, and pydefect 0.10.1 for the correction", "known_error": "Twenty-four acceptors' levels were 0.26 eV from measured ones on average, and mostly too deep; formation energies were 0.5 eV off for Schottky and Frenkel pairs, nearly all in halides, and a like calculation of neutral oxygen vacancies was 0.8 eV off. All those tests but the oxygen vacancies' had VASP's energies for the supercells, and not our DFT code's. The cells weren't relaxed again in our DFT code, which would usually change the energies only slightly. A capture's relaxation and emission peak are more sensitive to that."}, "notes": ["Charges from +3 to −1 were calculated, in a supercell of 48 atoms whose images lie 10.8 Å apart. There, at one mean-value k-point, away from Γ, VASP relaxed 22 defect structures with PBEsol, and then, with r²SCAN, the best at each charge that the defect held. A relaxation stops, often at its first step in the second functional, once it is predicted to gain under 4 meV more in the first or 8 meV in the second, and that gain is counted. One that runs out of steps may have up to 50 meV left. The size correction (after Kumagai and Oba) uses a static permittivity of 15 to 105 by axis.", "The remaining notes are on the crystal's structure and ground state.", "A real form can lie above another if it is made at high pressure or temperature. DFT can also misrank two forms, as r²SCAN puts rutile above anatase, and hcp Co above bcc.", "The gap in r²SCAN is typically 20 to 30% too narrow, by our tests."], "caution": "Some of these results are doubtful; see the notes after them.", "values": {"host_band_gap_eV": 1.98, "stable_charges": null, "transition_levels": [{"charges": "+3/+2", "above_valence_band_eV": null, "below_conduction_band_eV": null}, {"charges": "+2/+1", "above_valence_band_eV": null, "below_conduction_band_eV": null}, {"charges": "+1/-1", "above_valence_band_eV": null, "below_conduction_band_eV": null}], "formation_energy_with_fermi_level_at_valence_band_top_eV": {"+3": null, "+2": null, "+1": null, "0": 3.47, "-1": 4.82}, "formation_energy_with_fermi_level_in_mid_gap_eV": null, "growth_for_these_energies": {"favours_the_defect": "most", "chemical_potentials_from_elements_at_0_K_eV": {"Si": -2.4, "N": -1.55}, "in_equilibrium_with": ["solid BaH₂ from the Materials Project", "solid Ba₂N from the Materials Project", "solid Ba₃SiN₃H (structure by analogy)"]}, "unpaired_electrons": {"+3": null, "+2": null, "+1": 0, "-1": 0}, "capture_of_a_carrier": {"charge_before": -1, "captures": "hole", "zero_phonon_line_eV": 1.35, "relaxation_energy_eV": null, "mean_phonon_energy_meV": null, "huang_rhys_factor": null, "classical_barrier_to_nonradiative_capture_eV": null, "emission_peak_if_radiative_eV": null, "emission_width_at_300_K_eV": null}}, "structure": {"cell": {"a": 4.008, "c": 20.714}, "sites": [["Ba", "6c", 0, 0, 0.2609], ["N", "3a", 0, 0, 0], ["H", "3b", 0, 0, 0.5]], "relaxed_in": "r²SCAN", "starting_structure": "a measured one from the Crystallography Open Database"}, "ground_state": {"method": "r²SCAN", "program": "our DFT code", "energy_above_hull_meV_per_atom": 13, "magnetic_order": "none"}, "notes_on_the_results": {"notes": ["Aligned by the mean electrostatic potential, HSE06's valence-band top lies 0.47 eV below r²SCAN's, and its conduction-band bottom 0.20 eV above r²SCAN's, whose gap is 1.31 eV with the supercell's settings. Unless it is said below, a deep level stays put while those edges move, so its depth changes by that edge's shift.", "The formation energies and levels are from single points in our DFT code with r²SCAN, at the same k-point, on the structures that VASP relaxed: the perfect cell's and the defect's at charges of +3, +2, +1, 0 and −1. The elements' energies are our DFT code's too, as the chemical potentials are. The structures, the spins, the orbitals that decide which states count and the relaxation that follows a capture are VASP's. So are r²SCAN's own gap and band edges above.", "At a charge of −1, it has 6 Ba at 3.04 to 3.10 Å, where N had 6 Ba at 2.76 Å. At a charge of +2, with one unpaired electron and 67% of the atoms' spin on one Si, one N and one Ba, it has 1 N at 1.76 Å, where N had 6 Ba at 2.76 Å (of which 6 Ba are now 3.02 to 3.55 Å away), and lies 0.7 Å off the site, and one N atom has moved 1.7 Å towards the defect's site. At a charge of +3, with two unpaired electrons and 56% of the atoms' spin on one Si and one N, it has 1 N at 1.71 Å, where N had 6 Ba at 2.76 Å (of which 6 Ba are now 3.02 to 3.59 Å away), and lies 0.9 Å off the site, and one N atom has moved 1.5 Å towards the defect's site.", "At a charge of −1 the defect can capture a hole from the valence-band top, which frees 1.35 eV. The energy that the atoms then give to phonons is too sensitive to the small forces that were left on the initial structure, so it isn't given, and nor is what follows from it. Any error in HSE06's gap passes into these energies. This capture is at the level (0/−1), 1.35 eV above the valence-band top and 0.63 eV below the conduction-band bottom. That isn't among the levels above, since the state at a charge of 0 misses being stable by 0.07 eV where it comes nearest. In that state, with one unpaired electron and 51% of the atoms' spin on one Si, it has 6 Ba at 3.08 to 3.13 Å, where N had 6 Ba at 2.76 Å.", "The spin isn't settled, since with no unpaired electrons the charge of +3 lies only about 0.06 eV higher than with two.", "The closed shell at a charge of +1 came out unstable beside a stable open one, from whose structure it wasn't started. So a lower form or spin of it may have been missed, and its energy and levels aren't settled.", "These numbers aren't settled, and are only for information. With the Fermi level at the valence-band top, the formation energy came out at 2.08 eV at a charge of +1.", "H₂ and N₂ are taken as no richer than at 1000 K and 1 bar, and all else is at 0 K. With the Fermi level near enough to the valence-band top its energy is below zero, so it would form until it had pushed the Fermi level back.", "Its structure at a charge of +1 isn't described here, and may differ by bonds that are broken or made. No charge more positive than +3 was calculated, though it may reach one, so a level may be missing, and the formation energy too high. Each charge's spin was chosen at a k-point that splits degenerate levels, and in PBEsol unless another came close there, so a higher one may be the true one. Only the nearest neighbours are listed, so longer bonds may be left out.", "With two or more holes, this defect may have a lower structure than the search found, since the atoms around it can then bond or move in more ways than were tried. So the values that this is likeliest to change aren't given, and the others are for the structures that were found.", "The remaining notes are on the crystal's structure and ground state.", "The crystal lies 13 meV per atom above another structure of this formula, one from OQMD in space group P-3m1."]}, "run_times": {"this_property": ["Our DFT code, r²SCAN single point, 2 runs (4 atoms): 6 s (108 k-points) and 7 s (400 k-points) on 4 vCPUs (AMD EPYC).", "Our DFT code, HSE06 single point with band energies (4 atoms, 196 k-points, bands at 5 k-points): 43 s on 16 vCPUs (AMD EPYC).", "Our DFT code, r²SCAN single point with band energies (4 atoms, 196 k-points, bands at 4 k-points): 6 s on 4 vCPUs (AMD EPYC).", "Our DFT code, r²SCAN DFPT Γ-point phonons, permittivity and Born charges with their ground state (4 atoms, 196 k-points, further k-points of its own for the field's response): 27 s on 4 vCPUs (AMD EPYC).", "Our DFT code, r²SCAN DFPT Γ-point phonons with their ground state (4 atoms, 784 k-points): 12 s on 16 vCPUs (AMD EPYC).", "pydefect, finite-size charge corrections, 26 runs: 2 to 5 s each on 4 vCPUs (AMD EPYC), summing to 66 s.", "Our DFT code, r²SCAN single point, 6 runs (48 atoms, 1 k-point): from 18 s to 79 s (spin-polarised) on 4 vCPUs (Intel Xeon), summing to 4.2 min.", "Its runs, timed or not, include those on the perfect crystal, and any on an element, but not those behind its hull of competing phases."]}}